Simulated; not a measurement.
{"formula": "Rb2KScF6", "space_group": "I4/m", "property": "relaxed structure and formation energy", "method": {"name": "r²SCAN", "program": "dft", "known_error": "On oxides and halides in our tests, it missed measured formation enthalpies by 0.07 eV per atom and volumes by 1% on average. Its competing phases and elements may have used one too. Put on one zero, their energies agreed within 0.13 meV per atom in nine of ten, but about one magnetic run in fifty ended in another state."}, "notes": ["The hull is built from a list of measured and predicted phases of these elements, in the same method. Most of those were relaxed by a learned potential and then loosely by DFT, which in a few left the potential's cell as it was.", "In our tests the cohesive energies of 22 transition metals missed by 0.4 eV per atom on average, and a compound carries its elements' errors in proportion.", "A label such as F1 counts that element's sites, in the structure's order.", "The gap of a halide in r²SCAN is typically 25 to 35% too narrow, by our tests."], "caution": "Some of these results are doubtful; see the notes after them.", "structure": {"cell": {"a": 6.298, "c": 9.151}, "sites": [["Rb", "4d", 0, 0.5, 0.25], ["K", "2a", 0, 0, 0], ["Sc", "2b", 0, 0, 0.5], ["F", "4e", 0, 0, 0.2789], ["F", "8h", 0.2239, 0.3379, 0]], "relaxed_in": "r²SCAN", "before_relaxation": {"source": "a measured one from the Crystallography Open Database", "space_group": "I4/m", "cell": {"a": 6.366, "c": 9.016}, "sites": [["Rb", "4d", 0, 0.5, 0.25], ["K", "2a", 0, 0, 0], ["Sc", "2b", 0, 0, 0.5], ["F", "4e", 0, 0, 0.279], ["F", "8h", 0.257, 0.304, 0]]}}, "values": {"formation_energy_eV_per_atom": -3.567, "energy_above_hull_meV_per_atom": 0, "cohesive_energy_eV_per_atom": 4.73, "band_gap_eV": 7.55, "gap_is_direct": false, "least_direct_gap_eV": 7.61, "density_g_per_cm3": 3.38, "volume_Å3_per_atom": 18.15, "magnetic_order": "none", "dimensions_of_bonding": 3, "is_polar": false, "nearest_neighbours_Å": {"Sc–F": 2.02, "K–F": 2.55, "Rb–F": 2.87}, "neighbours": {"Rb": "12 F (4 at 2.87, 4 at 3.16 and 4 at 3.58 Å) [distorted RbF₁₂ cuboctahedron]", "K": "6 F at 2.55 Å [KF₆ octahedron]", "Sc": "6 F at 2.02 Å [ScF₆ octahedron]", "F1": "1 Sc at 2.02 Å, 1 K at 2.55 Å and 4 Rb at 3.16 Å", "F2": "1 Sc at 2.02 Å, 1 K at 2.55 Å and 4 Rb (2 at 2.87 and 2 at 3.58 Å)"}, "shortest_distances_of_other_pairs_Å": {"Rb–K": 3.89, "Rb–Sc": 3.89}, "lowest_mixture_of_other_formulas": [{"formula": "Rb3ScF6", "space_group": "P2_1/c", "share_of_atoms": 0.667, "formation_energy_eV_per_atom": -3.546, "structure_is_by_analogy": true}, {"formula": "K3ScF6", "space_group": "P2_1/c", "share_of_atoms": 0.333, "formation_energy_eV_per_atom": -3.566, "structure_is_by_analogy": true}], "energy_above_that_mixture_meV_per_atom": -14}, "measured": ["Measured at 240 K: a = 6.366 Å and c = 9.016 Å (European Journal of Solid State and Inorganic Chemistry 33, 893, 1996; COD 4030835). The relaxed volume is 0.7% smaller. In the measured cell, the relaxed fractional coordinates put the farthest atom 0.30 Å from its measured place.", "The measured highest Raman-active phonon that isn't an LO mode is 506 cm⁻¹, between 223 and 252 K, by Raman scattering, on a single crystal (Vtyurin et al., OAJ Materials and Devices, 2021).", "Measured: volume 18.27 Å³/atom (240 K, diffraction)."], "notes_on_the_results": {"notes": ["DFT reaches this structure both by itself and after a learned potential has taken the relaxation's first steps. No distortion of lower symmetry was looked for, except any that an order of spins or orbitals brings, so the crystal may be unstable against one.", "The formation energy is relative to bcc Rb, bcc K, hcp Sc (ferromagnetic in r²SCAN, unlike the real metal; the moments lower it by about 40 meV per atom) and F₂ molecules.", "Another structure of this formula, a measured one (COD 4030834) in space group P2_1/c, lies 1 meV per atom below the crystal, which counts as a tie, and has nearly the same volume.", "The relaxed crystal is itself among the listed phases, one from the Materials Project, and the Materials Project or the COD lists a sample in its space group.", "No moments survive from a start with parallel spins.", "The band gap is indirect, from the zone-boundary point k = (0.5, 0, 0.5) to Γ. The least direct gap lies at Γ. Here k is in the reciprocal axes of the conventional cell."]}, "run_times": {"relaxation_and_ground_state": ["r²SCAN single point, 3 runs (10 atoms): from 8 s to 9 s (both of those: 4×4×4 k-mesh, spin-polarised) on 4 vCPUs (AMD EPYC), summing to 25 s.", "r²SCAN relaxation, 2 runs (10 atoms): 8 s (3×3×3 k-mesh, 5 steps) and 10 s (4×4×4 k-mesh, 6 steps) on 4 vCPUs (AMD EPYC).", "r²SCAN single point with band energies, 2 runs (10 atoms, 4×4×4 k-mesh): 7 s (bands at 25 k-points) and 12 s (bands at 62 k-points) on 4 vCPUs (AMD EPYC).", "Together these used 4.1 vCPU-minutes."]}}